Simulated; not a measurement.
{"formula": "Cu2GaAlTe4", "space_group": "I-42m", "property": "surface energy and band edges", "of": {"face": "(1 0 1)", "terminations": ["Ga, with Te at 0.64 Å beneath it as cut", "Te, with Cu at 0.70 Å, Te at 1.41 Å and Al at 2.04 Å beneath it as cut"]}, "method": {"name": "r²SCAN+rVV10 on a slab, with HSE06 for the band edges that are marked so", "program": "dft", "known_error": "In our tests on ten faces, ionisation energies were on average 0.4 eV off in HSE06 and 0.8 in r²SCAN, and up to 1.1 and 1.7 too low (MgO), and seven faces' affinities 0.3 and 0.4 eV off on average, and up to 0.9 and 1.2; the surface energy is untested."}, "notes": ["The band edges given are the crystal's own.", "The surface stress is rough: in our test on one face of a metal, it went from 0.8 to 1.9 N/m with the mesh and the thickness.", "The cut breaks 5.0 Cu–Te (2.55 Å) and 5.0 Ga–Te (2.65 Å) bonds per nm², for the two new faces together.", "The slab's two sides differ, so its energy and stress are their means, and any pair of numbers is in the order of the terminations.", "The slab is bare and stoichiometric. A learned potential (PET-OMat) chose its cut and starting positions, from which r²SCAN+rVV10 relaxed it, with its middle held. A reconstruction may have been missed.", "The remaining notes are on the crystal's structure and ground state.", "r²SCAN+rVV10 puts Cu's and Ag's filled d levels too high, so such a compound's gap is typically 0.6 to 1.1 eV too narrow, and can close.", "With spin–orbit coupling a gap in r²SCAN+rVV10 is usually too narrow, so it needn't be nearer the real one than the gap without."], "caution": "Some of these results are doubtful; see the notes after them.", "values": {"mean_surface_energy_J_per_m2": 0.74, "ionisation_energy_eV": [4.91, 5.37], "electron_affinity_eV": [4.39, 4.85], "ionisation_energy_hse06_eV": [5.18, 5.55], "electron_affinity_hse06_eV": [4.11, 4.48], "work_function_eV": [4.99, 5.45], "mean_tensile_surface_stress_averaged_over_directions_N_per_m": 1.1, "outer_atoms_move_out_from_slab_middle_A": [{"Ga": -0.74}, {"Te": -0.09}]}, "structure": {"cell": {"a": 5.981, "c": 12.055}, "sites": [["Cu", "4d", 0, 0.5, 0.25], ["Ga", "2a", 0, 0, 0], ["Al", "2b", 0, 0, 0.5], ["Te", "8i", 0.2496, 0.2496, 0.3683]], "relaxed_in": "r²SCAN+rVV10", "starting_structure": "a calculated one from the Alexandria database", "slab": {"atoms": 32, "thickness_A": 21.4, "surface_cell": {"a": 5.98, "b": 7.36, "gamma": 114.0}}}, "ground_state": {"method": "r²SCAN+rVV10", "program": "dft", "energy_above_hull_meV_per_atom": 9, "magnetic_order": "none"}, "notes_on_the_results": {"notes": ["Relaxing forms new Cu–Ga bonds of 2.72 Å.", "It moves Ga atoms by up to 1.6 Å, so the values are of a face that has rearranged, and may no longer end as it was cut.", "The slab has no gap, because its faces have states of their own or charge passes between them. Moments or a larger reconstruction could open a gap and lower the energy.", "HSE06 was run on a mesh that is coarse for a slab with no gap, so its band edges are less sure.", "The values leave out spin–orbit coupling, which takes the crystal's gap from 0.52 to 0.36 eV, and can move both band edges.", "Another cut of this face gives 0.69 J/m², as the mean of its two sides.", "Another cut of this face gives 0.73 J/m²."]}, "run_times": {"this_property": ["The learned potential PET-OMat, first guess at the structure, which DFT may not use (8 atoms): 11 s on 4 vCPUs (Intel Xeon).", "The learned potential PET-OMat, screening and relaxations of candidate slabs, 4 runs (at most 128 atoms): from 49 s (1 face) to 6.0 min (13 faces) on 16 vCPUs (AMD EPYC), summing to 8.9 min.", "r²SCAN+rVV10 relaxation in a fixed cell, 12 runs (cell with vacuum): from 17 s (32 atoms, 16 k-points, 2 steps) to 6.0 min (64 atoms, 21 k-points, 6 steps) on 16 vCPUs, summing to 24 min.", "r²SCAN+rVV10 single point, 30 runs: from 11 s (8 atoms, 1,024 k-points) to 9.1 min (64 atoms, 50 k-points, cell with vacuum) on 16 vCPUs, summing to 57 min.", "r²SCAN+rVV10 single point, 5 runs: from 13 s (8 atoms, 128 k-points) to 37 s (8 atoms, 165 k-points) on 4 vCPUs (Intel Xeon), summing to 2.2 min.", "r²SCAN+rVV10 single point with band energies, 3 runs (cell with vacuum): from 45 s (32 atoms, 25 k-points, bands at 28 k-points) to 7.7 min (96 atoms, 9 k-points, bands at 14 k-points) on 16 vCPUs (Intel Xeon), summing to 13 min.", "r²SCAN+rVV10 single point with band energies, 2 runs (8 atoms, bands at 1 k-point): 7 s (75 k-points) and 17 s (5×5×5 k-mesh) on 4 vCPUs (Intel Xeon).", "HSE06 single point with band energies (8 atoms, 75 k-points, bands at 2 k-points): 35 s on 16 vCPUs (AMD EPYC).", "HSE06 single point, 5 runs (cell with vacuum): from 79 s (24 atoms, 9 k-points) to 16 min (48 atoms, 8 k-points) on 16 vCPUs (Intel Xeon), summing to 45 min.", "Together these used 39 vCPU-hours.", "These runs were for 7 cuts of its faces together."]}}